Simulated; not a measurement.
{"formula": "Sr2CuGe3", "space_group": "Fmmm", "property": "relaxed structure and formation energy", "method": {"name": "r²SCAN", "program": "dft", "known_error": "On alloys and other crystals with few anions or none in our tests, it missed measured formation enthalpies by 0.05 eV per atom and volumes by 1.5% on average. Its competing phases and elements may have used any of our builds. Put on one zero, their energies agreed within 0.13 meV per atom in nine of ten, but about one magnetic run in fifty ended in another state."}, "notes": ["A learned potential took the relaxation's first steps, and DFT finished it. No distortion of lower symmetry was looked for, except any that an order of spins or orbitals brings, so the crystal may be unstable against one.", "The hull is built from a list of measured and predicted phases of these elements, in the same method. Most of those were relaxed by a learned potential and then loosely by DFT, which in a few left the potential's cell as it was.", "In our tests the cohesive energies of 22 transition metals missed by 0.4 eV per atom on average, and a compound carries its elements' errors in proportion.", "The states at the Fermi level are averaged over about 0.1 eV.", "A label such as Sr1 counts that element's sites, in the structure's order.", "The formation energy is relative to fcc Sr (ferromagnetic in r²SCAN, unlike the real metal; the moments lower that metal by about 8 meV per Sr atom), fcc Cu and diamond Ge.", "Our list of phases has no other structure of this formula, so none was compared."], "values": {"formation_energy_eV_per_atom": -0.617, "energy_above_hull_meV_per_atom": 0, "cohesive_energy_eV_per_atom": 3.8, "band_gap_eV": 0.0, "states_at_fermi_level_per_eV_per_atom": 0.13, "unenhanced_sommerfeld_coefficient_mJ_per_K2_per_mol_of_atoms": 0.31, "density_g_per_cm3": 5.29, "volume_Å3_per_atom": 23.88, "magnetic_order": "none", "dimensions_of_bonding": 3, "is_polar": false, "nearest_neighbours_Å": {"Cu–Ge": 2.37, "Sr–Ge": 3.35}, "neighbours": {"Sr1": "8 Ge at 3.35 Å and 4 Cu at 3.37 Å", "Sr2": "10 Ge (6 at 3.37 and 4 at 3.38 Å) and 2 Cu at 3.41 Å", "Cu": "3 Ge (2 at 2.37 and 1 at 2.38 Å) and 6 Sr (4 at 3.37 and 2 at 3.41 Å)", "Ge1": "1 Cu at 2.38 Å, 2 Ge at 2.50 Å and 6 Sr (4 at 3.35 and 2 at 3.37 Å)", "Ge2": "1 Cu at 2.37 Å, 2 Ge at 2.48 and 2.50 Å and 6 Sr (2 at 3.35, 2 at 3.37 and 2 at 3.38 Å)"}, "lowest_mixture_of_other_formulas": [{"formula": "Sr3Cu2Ge4", "space_group": "C2/m", "share_of_atoms": 0.75, "formation_energy_eV_per_atom": -0.571, "structure_is_from": "Alexandria"}, {"formula": "SrGe2", "space_group": "P-3m1", "share_of_atoms": 0.25, "formation_energy_eV_per_atom": -0.572, "structure_is_from": "the Materials Project"}], "energy_above_that_mixture_meV_per_atom": -46}, "structure": {"cell": {"a": 8.431, "b": 9.311, "c": 14.602}, "sites": [["Sr", "8f", 0.25, 0.25, 0.25], ["Sr", "8h", 0, 0.2432, 0], ["Cu", "8i", 0, 0, 0.3334], ["Ge", "8i", 0, 0, 0.1705], ["Ge", "16n", 0.2427, 0, 0.4151]], "relaxed_in": "r²SCAN", "before_relaxation": {"source": "a calculated one, made by putting other elements into a structure from the Materials Project or the Crystallography Open Database and relaxing it with the learned potential PET-OMat", "space_group": "Fmmm", "cell": {"a": 8.52, "b": 9.289, "c": 14.754}, "sites": [["Sr", "8f", 0.25, 0.25, 0.25], ["Sr", "8h", 0, 0.2429, 0], ["Cu", "8i", 0, 0, 0.3334], ["Ge", "8i", 0, 0, 0.1704], ["Ge", "16n", 0.2423, 0, 0.4149]]}}, "notes_on_the_results": {"notes": ["The relaxed crystal is itself among the listed phases, one from Alexandria.", "No moments survive from a start with parallel spins.", "Its electrons could fill whole bands, but these overlap the next by at least 1.06 eV."]}, "run_times": {"relaxation_and_ground_state": ["The learned potential PET-MAD, first guess at the structure, which DFT may not use (12 atoms): 17 s on 4 vCPUs (AMD EPYC).", "r²SCAN single point, 3 runs (12 atoms): from 14 s (128 k-points, light settings) to 23 s (128 k-points, spin-polarised, light settings) on 4 vCPUs (AMD EPYC), summing to 52 s.", "r²SCAN single point (12 atoms, 360 k-points): 13 s on 16 vCPUs (AMD EPYC).", "r²SCAN relaxation (12 atoms, 147 k-points, 5 steps): 12 s on 16 vCPUs (AMD EPYC).", "r²SCAN single point with band energies (12 atoms, 189 k-points, bands at 136 k-points): 21 s on 16 vCPUs (AMD EPYC).", "Together these used 17 vCPU-minutes."]}}